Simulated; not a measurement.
{"formula": "Sr3Cr2NbO9", "space_group": "P-3m1", "property": "orbital make-up of the electronic states", "method": {"name": "r²SCAN+U (U = 1 eV on Cr), with Löwdin's projections of the states", "program": "our DFT code", "known_error": "In our tests on eleven compounds of Cr to Ni, VASP's U, which acts on other orbitals than our DFT code's, gave the d states 1 to 9 points more of the valence edge, in one made the lowest empty state another band's, and moved the d states' centre up by up to 0.4 eV and the anion's p down by up to 0.6 in the five where those were compared, while another choice of orbitals often changes a share by 10 to 60% of itself."}, "notes": ["Our DFT code projects the states on free atoms' orbitals, made orthogonal by Löwdin's method, and our own script averages over energy, so counts and shares are approximate.", "A shell's centre is the mean energy of the middle 80% of its filled states, over all its element's atoms, and its marks are the means around their 10% and 90% points. Its count includes its share of the bonds, so a formally empty shell has one too.", "What a shell has below the lowest energy that is counted, as in the 2s bands of N, O and F, is left out, so its count can be short.", "Energies are from the valence-band top, and states are counted down to −12 eV. A shell may have gaps between its marks, so its centre is a mean and needn't be a level. Weight in a distant band can pull a mark far out, and the centre too.", "The U lowers the filled states of the shell that it acts on and raises the empty ones, so these figures depend on its size.", "The shares of the highest filled and the lowest empty state are means over any states that are degenerate with them. Those within 0.3 eV can differ, since a flatter band nearby can outweigh that state.", "The rest of the states lies in shells that aren't named, such as most elements' outer s, or in no orbital, as between the atoms. Most metals' empty p shells aren't projected on, so their neighbours' counts and shares take in part of that weight.", "The empty d shell of Sr is projected on for the shares, and not for the counts.", "The d shell of Sr is wide enough to take in part of the neighbours' states, so its weight in the filled states can be too high.", "The remaining notes are on the crystal's structure and ground state.", "r²SCAN+U can choose the wrong magnetic order, or give one to a crystal that really has none."], "caution": "The crystal's structure or ground state is in some doubt; see the notes after the results.", "values": {"filled_shells": {"Cr 3d": {"electrons_per_atom": 4.0, "centre_eV": -2.96, "lower_mark_eV": -5.3, "upper_mark_eV": -0.2}, "Nb 4d": {"electrons_per_atom": 2.6, "centre_eV": -4.75, "lower_mark_eV": -5.9, "upper_mark_eV": -2.8}, "O 2p": {"electrons_per_atom": 5.1, "centre_eV": -3.16, "lower_mark_eV": -5.3, "upper_mark_eV": -1.2}}, "shares_within_0.3_eV_of_the_valence_band_top_percent": {"Cr 3d": 52, "O 2p": 41, "Sr 4d": 3, "Nb 4d": 1, "the rest": 3}, "shares_within_0.3_eV_of_the_conduction_band_bottom_percent": {"Cr 3d": 58, "O 2p": 34, "Sr 4d": 3, "Nb 4d": 1, "the rest": 4}, "shares_of_the_highest_filled_state_percent": {"Cr 3d": 50, "O 2p": 44, "Sr 4d": 2, "the rest": 4}, "shares_of_the_lowest_empty_state_percent": {"Cr 3d": 59, "O 2p": 33, "Sr 4d": 4, "Nb 4d": 1, "the rest": 3}}, "structure": {"cell": {"a": 5.513, "c": 6.769}, "sites": [["Sr", "1a", 0, 0, 0], ["Sr", "2d", "1/3", "2/3", 0.322], ["Cr", "2d", "1/3", "2/3", 0.8425], ["Nb", "1b", 0, 0, 0.5], ["O", "3e", 0.5, 0, 0], ["O", "6i", 0.1683, 0.8317, 0.669]], "relaxed_in": "r²SCAN+U (U = 1 eV on Cr)", "starting_structure": "a calculated one from the Alexandria database"}, "ground_state": {"method": "r²SCAN+U", "program": "our DFT code", "energy_above_hull_meV_per_atom": 17, "magnetic_order": "antiferromagnetic"}, "notes_on_the_results": {"notes": ["The remaining notes are on the crystal's structure and ground state.", "The pattern of the opposed spins is in doubt, since the order that was lowest in rougher runs seems to lack a change of structure by which the ground state gained.", "In its magnetic order, a distortion strains the crystal by up to 1.0% and shifts atoms by up to 0.05 Å, which is averaged out in the structure that is given.", "The electrons with a U may settle in several states, and this is the lowest that a search found in this cell.", "In our tests on oxides of tetravalent or pentavalent Cr, so narrow a gap in r²SCAN with a U was typically a quarter of HSE06's. So it may be several times too narrow, though the only one that we could set against measurement was too wide."]}, "run_times": {"this_property": ["Our DFT code, r²SCAN+U single point with density of states, 2 runs (30 atoms, 96 k-points, 539-point k-mesh for the density of states, spin-polarised): 4.0 to 5.8 min each on 16 vCPUs (AMD EPYC).", "Of these, the runs added for the analysis of the shells (methods run: r²SCAN+U) used 64 vCPU-minutes.", "Of these, the runs added for the analysis of the band edges (methods run: r²SCAN+U) used 94 vCPU-minutes.", "A calculation may also rest on runs that weren't added for it."]}}